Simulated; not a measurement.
{"material": "amorphous SiO₂/largely crystalline HfO₂ with an oxide layer of 75% La and 25% Nb", "family": "dipole layers between amorphous silica and largely crystalline hafnia", "design": {"dopant": "Nb", "codopant": "La", "share": 75}, "added_cations_1e14_per_cm2": {"La": 5.44, "Nb": 1.81}, "method": "Learned potentials made this structure. NEP89 quenched the two films, and PET-MAD relaxed them, and then, with every mass set to 25 u, melted the middle of the stack at 5000 K, held it at 3200 K for 4.5 ps, cooled it to 1400 K in 9 ps and then to 100 K, and relaxed it. r²SCAN at 500 eV (PAW, Γ point, dipole correction) then relaxed it for up to 12 steps, towards 0.12 eV/Å. Atoms tagged 0 stayed where the potentials put them, and those tagged 2 moved as one body. The undoped stacks' and crystalline oxides' values were calculated beforehand in the DFT code, with the same PAW files. A threshold shift is the vacuum step of a blank, which is the same stack with a layer of HfO₂, less this stack's.", "check_against_measurements": "This method missed its check: for six elements, differences between mean shifts were 0.32 V off, where 0.25 was allowed and predicting no change gives 0.44. That supports a large change's direction, and not its size. The other quantities are unchecked. No measured shift was compared for Nb.", "limits": "There is no silicon channel, gate metal or fixed charge, and the layer was put at the interface by hand. The potentials have no explicit long-range electrostatics. PET-MAD's energies favour large dipoles more than r²SCAN's do, so it probably exaggerates differences between layers. The slab's free faces can set its gap. The melt's height is fixed by an assumed volume for each oxide, which the added thickness mostly repeats.", "note": "This is one small glass. Its step scatters from glass to glass by 0.6 to 1.2 V, depending on the layer, so only the mean of many is a prediction. A state's shares are as the DFT code divides it among the atoms, and another division would give other shares.", "zero_of_the_shifts": "The blank only adds HfO₂ to HfO₂, which should shift nothing, yet its vacuum step lies 0.26 ± 0.05 V from that of the stack with no layer, for an unknown cause. So the zero of these shifts is unsure by about that much, and those from the blank were mostly more negative than the measured ones.", "threshold_shift_of_all_cells_V": {"mean": -0.548, "standard_error": 0.065, "cells": 128, "mean_from_the_stack_with_no_layer": -0.283}, "r2SCAN": {"vacuum_step_hafnia_less_silica_eV": -0.482, "slab_gap_eV": 2.647, "highest_filled_state_shares": {"Si": 0.0, "O": 0.96, "Hf": 0.04, "La": 0.0, "Nb": 0.0}, "lowest_empty_state_shares": {"Si": 0.02, "O": 0.34, "Hf": 0.01, "La": 0.01, "Nb": 0.62}, "threshold_shift_V": -1.92, "largest_force_left_eV_per_angstrom": 0.175, "dopants": {"La": {"effective_coordination_number": 5.16, "oxygen_bond_angstrom": 2.43, "share_of_its_oxygens_on_Si": 0.34, "share_of_its_oxygens_on_Hf": 0.66}, "Nb": {"effective_coordination_number": 4.35, "oxygen_bond_angstrom": 1.879, "share_of_its_oxygens_on_Si": 0.44, "share_of_its_oxygens_on_Hf": 0.44}}, "Si_O_Si_bridges": 41, "oxygens_on_one_Si": 14, "O_O_bonds": 0}, "structure_from_the_learned_potentials": {"cell_angstrom": [10.5, 10.5, 30.0], "elements": "Si O O O O O Si Si Si O O Si O O O O Si O Si O O Si Si O O O Si O O Si O O Si Si O Si O Si O O Si Si Si O O O O O Si O O O O O O O O O Si O O O Si O Si O Si O O O Si O Hf Hf Hf O O O O O O O O O O O O Hf Hf Hf O O Hf Hf Hf O Hf Hf O Hf Hf O O O O O Hf O O O Hf Hf O Hf O O O Hf O Hf O O O O O O O O Hf O O O O O O Hf Hf Hf O Hf O O O O O O La O O Nb O O O O La O La La O O O O O La La Nb", "tags": "1110001011101001010110000001010001111000110010010101001010110110100101012222112221122111111211222121212111221111211122122111122222122121222111221111111111111111111111", "positions_angstrom": [[9.6, 6.575, 11.085], [8.953, 5.47, 10.112], [5.956, 8.858, 10.44], [1.648, 9.165, 5.861], [3.771, 7.743, 5.483], [7.476, 1.032, 6.124], [2.263, 2.389, 12.436], [8.667, 5.42, 8.538], [1.379, 7.832, 14.197], [9.431, 1.095, 14.537], [5.998, 3.204, 11.471], [5.131, 8.196, 6.27], [9.027, 10.384, 12.343], [7.151, 5.95, 8.418], [3.136, 3.356, 7.427], [0.85, 1.438, 12.771], [9.757, 3.975, 6.515], [0.642, 6.132, 11.205], [4.71, 3.02, 7.399], [3.418, 2.209, 11.175], [1.896, 4.422, 9.547], [0.182, 9.459, 6.477], [2.316, 7.725, 6.18], [6.136, 0.165, 8.147], [9.752, 8.157, 6.14], [8.655, 4.036, 7.704], [6.038, 0.501, 6.587], [2.123, 7.913, 12.714], [9.465, 2.635, 5.71], [1.731, 4.939, 11.068], [4.958, 1.707, 6.461], [1.26, 6.576, 5.76], [10.224, 6.617, 6.325], [3.326, 7.224, 11.775], [3.179, 2.58, 13.75], [4.981, 2.302, 10.541], [5.926, 8.826, 16.873], [5.891, 5.716, 7.429], [1.317, 1.88, 8.728], [0.708, 3.971, 7.232], [6.392, 10.186, 9.671], [7.023, 3.099, 12.797], [0.189, 0.71, 8.887], [9.818, 6.382, 7.896], [4.516, 7.058, 15.485], [0.458, 9.828, 8.053], [9.933, 0.17, 5.762], [5.635, 0.807, 10.641], [9.016, 1.282, 6.478], [1.383, 3.699, 12.012], [6.062, 6.858, 6.255], [0.018, 0.204, 10.388], [9.345, 1.273, 8.098], [4.539, 5.926, 8.32], [3.388, 7.6, 10.176], [2.402, 7.455, 7.79], [8.74, 6.308, 12.446], [9.585, 5.311, 5.587], [9.632, 1.329, 12.978], [3.072, 5.583, 11.756], [4.741, 8.423, 7.841], [6.46, 6.17, 16.94], [9.247, 9.794, 10.842], [5.104, 2.772, 8.943], [5.977, 7.434, 16.095], [5.697, 9.625, 5.764], [1.774, 3.389, 8.297], [9.479, 8.178, 10.805], [5.662, 4.224, 6.829], [10.166, 7.896, 14.083], [3.788, 7.325, 8.597], [8.017, 10.236, 9.914], [4.464, 4.459, 24.077], [7.964, 9.712, 24.095], [6.213, 1.795, 22.98], [7.964, 0.68, 22.702], [0.398, 5.052, 18.025], [6.211, 0.968, 16.348], [6.215, 8.417, 24.464], [4.465, 3.206, 22.492], [7.967, 8.461, 22.51], [7.719, 10.248, 18.764], [4.63, 1.657, 18.716], [6.211, 5.607, 24.509], [6.21, 0.361, 24.516], [6.425, 2.033, 20.87], [5.775, 9.708, 20.109], [0.79, 4.85, 16.124], [4.224, 8.332, 20.375], [6.362, 6.147, 19.015], [6.163, 7.291, 20.841], [4.464, 0.679, 22.695], [9.628, 6.246, 19.175], [3.578, 3.124, 17.371], [4.463, 9.714, 24.092], [0.963, 0.68, 22.696], [0.963, 4.461, 24.082], [8.06, 3.488, 20.257], [4.466, 8.459, 22.508], [5.791, 10.391, 18.124], [7.962, 4.459, 24.08], [1.889, 2.259, 18.181], [2.714, 0.363, 24.513], [9.714, 2.074, 20.686], [5.004, 3.348, 15.807], [0.211, 3.1, 15.682], [2.715, 7.049, 22.989], [9.71, 3.167, 24.455], [3.671, 4.137, 19.094], [2.701, 9.751, 20.736], [4.768, 3.017, 20.406], [0.861, 8.705, 20.399], [9.717, 8.42, 24.465], [7.673, 8.881, 20.408], [9.733, 4.72, 20.523], [6.878, 4.48, 13.631], [7.964, 5.935, 22.697], [9.713, 1.798, 22.984], [3.774, 9.582, 18.375], [9.715, 7.05, 22.99], [2.715, 5.608, 24.51], [2.873, 2.037, 20.806], [9.51, 9.767, 20.543], [9.817, 7.292, 20.893], [2.772, 4.681, 16.391], [2.715, 3.168, 24.448], [0.959, 3.207, 22.498], [9.715, 0.363, 24.517], [2.714, 1.796, 22.978], [7.963, 3.208, 22.495], [4.565, 10.406, 13.992], [9.713, 5.608, 24.51], [0.965, 5.932, 22.696], [2.571, 7.224, 20.876], [0.964, 8.458, 22.508], [9.458, 0.757, 19.101], [0.964, 9.714, 24.091], [6.214, 7.05, 22.988], [6.212, 3.165, 24.449], [2.73, 0.628, 19.274], [6.131, 4.518, 20.245], [6.383, 1.917, 13.74], [4.465, 5.932, 22.691], [2.714, 8.42, 24.462], [1.602, 6.37, 14.876], [7.071, 7.609, 14.751], [1.246, 3.77, 20.124], [3.414, 1.299, 16.229], [9.755, 0.874, 17.1], [4.906, 1.414, 15.022], [0.76, 7.601, 18.687], [0.903, 10.379, 18.994], [8.219, 2.388, 18.58], [1.772, 8.953, 15.282], [4.454, 4.986, 14.318], [8.045, 4.99, 18.734], [2.812, 7.581, 17.231], [8.334, 2.43, 16.24], [4.694, 7.402, 12.581], [7.949, 7.508, 18.98], [8.601, 2.548, 12.47], [9.337, 5.528, 15.425], [4.483, 7.036, 18.784], [5.971, 9.261, 12.689], [1.034, 0.85, 15.762], [8.711, 6.73, 14.258]]}, "structure_after_r2SCAN": {"cell_angstrom": [10.5, 10.5, 30.0], "elements": "Si O O O O O Si Si Si O O Si O O O O Si O Si O O Si Si O O O Si O O Si O O Si Si O Si O Si O O Si Si Si O O O O O Si O O O O O O O O O Si O O O Si O Si O Si O O O Si O Hf Hf Hf O O O O O O O O O O O O Hf Hf Hf O O Hf Hf Hf O Hf Hf O Hf Hf O O O O O Hf O O O Hf Hf O Hf O O O Hf O Hf O O O O O O O O Hf O O O O O O Hf Hf Hf O Hf O O O O O O La O O Nb O O O O La O La La O O O O O La La Nb", "tags": "1110001011101001010110000001010001111000110010010101001010110110100101012222112221122111111211222121212111221111211122122111122222122121222111221111111111111111111111", "positions_angstrom": [[9.727, 6.533, 11.06], [8.992, 5.451, 10.117], [5.982, 8.788, 10.361], [1.648, 9.165, 5.861], [3.771, 7.743, 5.483], [7.476, 1.032, 6.124], [2.279, 2.35, 12.318], [8.667, 5.42, 8.538], [1.922, 7.99, 14.097], [9.626, 1.233, 14.422], [6.066, 3.143, 11.366], [5.131, 8.196, 6.27], [9.12, 10.236, 12.366], [7.151, 5.95, 8.418], [3.136, 3.356, 7.427], [0.911, 1.349, 12.531], [9.757, 3.975, 6.515], [0.796, 6.186, 11.084], [4.71, 3.02, 7.399], [3.428, 2.249, 11.07], [1.94, 4.415, 9.524], [0.182, 9.459, 6.477], [2.316, 7.725, 6.18], [6.136, 0.165, 8.147], [9.752, 8.157, 6.14], [8.655, 4.036, 7.704], [6.038, 0.501, 6.587], [2.582, 7.998, 12.604], [9.465, 2.635, 5.71], [1.832, 4.94, 11.043], [4.958, 1.707, 6.461], [1.26, 6.576, 5.76], [10.224, 6.617, 6.325], [3.636, 7.112, 11.704], [3.117, 2.309, 13.666], [4.989, 2.262, 10.499], [6.762, 8.729, 16.827], [5.891, 5.716, 7.429], [1.317, 1.88, 8.728], [0.708, 3.971, 7.232], [6.376, 10.156, 9.661], [7.192, 2.857, 12.566], [0.189, 0.71, 8.887], [9.818, 6.382, 7.896], [5.152, 7.133, 15.323], [0.458, 9.828, 8.053], [9.933, 0.17, 5.762], [5.569, 0.745, 10.594], [9.016, 1.282, 6.478], [1.432, 3.72, 11.996], [6.062, 6.858, 6.255], [0.016, 0.146, 10.36], [9.345, 1.273, 8.098], [4.539, 5.926, 8.32], [3.493, 7.586, 10.158], [2.402, 7.455, 7.79], [9.137, 6.239, 12.557], [9.585, 5.311, 5.587], [9.738, 1.25, 12.851], [3.212, 5.519, 11.686], [4.741, 8.423, 7.841], [7.092, 6.009, 16.57], [9.261, 9.734, 10.827], [5.104, 2.772, 8.943], [6.626, 7.417, 15.95], [5.697, 9.625, 5.764], [1.774, 3.389, 8.297], [9.451, 8.115, 10.756], [5.662, 4.224, 6.829], [10.75, 8.134, 13.918], [3.788, 7.325, 8.597], [7.997, 10.236, 9.976], [5.232, 4.249, 23.744], [8.732, 9.502, 23.762], [6.981, 1.585, 22.647], [8.732, 0.47, 22.37], [1.099, 4.765, 17.76], [6.992, 0.84, 16.172], [6.983, 8.207, 24.131], [5.233, 2.996, 22.159], [8.735, 8.251, 22.177], [8.68, 9.862, 18.416], [5.378, 1.565, 18.437], [6.979, 5.396, 24.177], [6.978, 0.15, 24.183], [7.128, 1.838, 20.572], [6.712, 9.509, 19.907], [1.455, 4.884, 15.866], [5.04, 8.204, 20.053], [7.041, 5.926, 18.679], [6.946, 7.054, 20.493], [5.232, 0.469, 22.362], [10.324, 5.984, 18.822], [4.22, 3.041, 17.125], [5.231, 9.503, 23.759], [1.731, 0.47, 22.363], [1.731, 4.25, 23.75], [8.749, 3.242, 19.95], [5.234, 8.249, 22.176], [6.737, 10.349, 18.033], [8.73, 4.249, 23.748], [2.587, 2.192, 17.989], [3.482, 0.153, 24.18], [10.478, 1.911, 20.301], [5.632, 3.123, 15.581], [0.711, 3.282, 15.219], [3.483, 6.839, 22.656], [10.478, 2.957, 24.123], [4.435, 4.063, 18.816], [3.444, 9.592, 20.388], [5.496, 2.862, 20.097], [1.644, 8.494, 20.063], [10.485, 8.209, 24.133], [8.602, 8.568, 20.075], [10.377, 4.546, 20.208], [7.161, 4.169, 13.486], [8.732, 5.724, 22.364], [10.481, 1.588, 22.651], [4.687, 9.518, 18.181], [10.483, 6.84, 22.658], [3.483, 5.398, 24.177], [3.618, 1.862, 20.494], [10.383, 9.605, 20.273], [10.48, 7.13, 20.523], [3.423, 4.523, 16.0], [3.483, 2.958, 24.115], [1.727, 2.997, 22.165], [10.483, 0.152, 24.184], [3.482, 1.586, 22.646], [8.731, 2.997, 22.162], [5.123, 10.037, 14.211], [10.481, 5.398, 24.177], [1.733, 5.722, 22.363], [3.375, 7.064, 20.537], [1.732, 8.248, 22.176], [10.258, 0.567, 18.778], [1.732, 9.504, 23.758], [6.982, 6.84, 22.656], [6.98, 2.955, 24.116], [3.468, 0.494, 18.93], [6.905, 4.327, 19.938], [6.579, 1.555, 13.351], [5.233, 5.722, 22.359], [3.482, 8.21, 24.13], [2.186, 6.568, 14.831], [7.646, 7.719, 14.591], [1.98, 3.636, 19.863], [4.004, 1.154, 16.108], [10.585, 1.193, 16.912], [5.589, 1.159, 15.014], [1.485, 7.341, 18.359], [1.706, 10.101, 18.54], [8.616, 1.954, 18.401], [2.358, 9.145, 15.11], [5.088, 4.987, 14.187], [8.757, 4.63, 18.254], [3.478, 7.789, 16.964], [8.984, 2.699, 16.232], [5.051, 7.108, 12.447], [8.674, 7.185, 18.595], [8.732, 2.358, 12.134], [9.994, 5.804, 15.453], [5.245, 6.925, 18.446], [6.291, 9.079, 12.632], [1.638, 1.037, 15.298], [9.356, 6.959, 14.253]]}, "run_times": ["melt and quench of 2 cells with the learned potential PET-MAD, 64 runs (166 atoms): 2,450 to 6,468 s each on 4 vCPUs (AMD EPYC, Intel Xeon).", "r²SCAN relaxation, 128 runs (166 atoms): 124 to 1,191 s each on 16 vCPUs (AMD EPYC, Intel Xeon).", "HSE06 single point, 4 runs (166 atoms): 526 to 824 s each on 16 vCPUs (AMD EPYC, Intel Xeon)."]}